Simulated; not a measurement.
{"material": "amorphous SiO₂/largely crystalline HfO₂ with an oxide layer of 50% Ba and 50% Sc", "family": "dipole layers between amorphous silica and largely crystalline hafnia", "design": {"dopant": "Sc", "codopant": "Ba", "share": 50}, "added_cations_1e14_per_cm2": {"Ba": 3.63, "Sc": 3.63}, "method": "Learned potentials made this structure. NEP89 quenched the two films, and PET-MAD relaxed them, and then, with every mass set to 25 u, melted the middle of the stack at 5000 K, held it at 3200 K for 4.5 ps, cooled it to 1400 K in 9 ps and then to 100 K, and relaxed it. r²SCAN at 500 eV (PAW, Γ point, dipole correction) then relaxed it for up to 12 steps, towards 0.12 eV/Å. Atoms tagged 0 stayed where the potentials put them, and those tagged 2 moved as one body. The undoped stacks' and crystalline oxides' values were calculated beforehand in the DFT code, with the same PAW files. A threshold shift is the vacuum step of a blank, which is the same stack with a layer of HfO₂, less this stack's.", "check_against_measurements": "This method missed its check: for six elements, differences between mean shifts were 0.32 V off, where 0.25 was allowed and predicting no change gives 0.44. That supports a large change's direction, and not its size. The other quantities are unchecked. No measured shift was compared for Ba. Measured with Sc alone, in other stacks: −0.05 V for a whole film of its oxide, with fixed charge taken out (Adachi et al., ECS Transactions 11(4), 157, 2007).", "limits": "There is no silicon channel, gate metal or fixed charge, and the layer was put at the interface by hand. The potentials have no explicit long-range electrostatics. PET-MAD's energies favour large dipoles more than r²SCAN's do, so it probably exaggerates differences between layers. The slab's free faces can set its gap. The melt's height is fixed by an assumed volume for each oxide, which the added thickness mostly repeats.", "note": "This is one small glass. Its step scatters from glass to glass by 0.6 to 1.2 V, depending on the layer, so only the mean of many is a prediction. A state's shares are as the DFT code divides it among the atoms, and another division would give other shares.", "zero_of_the_shifts": "The blank only adds HfO₂ to HfO₂, which should shift nothing, yet its vacuum step lies 0.26 ± 0.05 V from that of the stack with no layer, for an unknown cause. So the zero of these shifts is unsure by about that much, and those from the blank were mostly more negative than the measured ones.", "threshold_shift_of_all_cells_V": {"mean": -0.88, "standard_error": 0.081, "cells": 128, "mean_from_the_stack_with_no_layer": -0.615}, "r2SCAN": {"vacuum_step_hafnia_less_silica_eV": -1.003, "slab_gap_eV": 4.279, "highest_filled_state_shares": {"Si": 0.04, "O": 0.94, "Hf": 0.01, "Sc": 0.01, "Ba": 0.0}, "lowest_empty_state_shares": {"Si": 0.01, "O": 0.49, "Hf": 0.22, "Sc": 0.07, "Ba": 0.21}, "threshold_shift_V": -0.47, "largest_force_left_eV_per_angstrom": 0.063, "dopants": {"Ba": {"effective_coordination_number": 5.22, "oxygen_bond_angstrom": 2.713, "share_of_its_oxygens_on_Si": 0.4, "share_of_its_oxygens_on_Hf": 0.65}, "Sc": {"effective_coordination_number": 4.35, "oxygen_bond_angstrom": 2.04, "share_of_its_oxygens_on_Si": 0.39, "share_of_its_oxygens_on_Hf": 0.61}}, "Si_O_Si_bridges": 43, "oxygens_on_one_Si": 10, "O_O_bonds": 0}, "structure_from_the_learned_potentials": {"cell_angstrom": [10.5, 10.5, 29.0], "elements": "Si Si O O O O O Si O O Si O O O Si O O O Si O O Si Si O O O O Si O O O O Si O Si O Si O Si O O O O O Si O Si Si Si O O Si Si O O O O O O Si O O O O O Si O Si Si O Si O O O O Hf O Hf Hf Hf O O O O O O Hf Hf Hf O O O Hf Hf Hf O O O O O Hf O O O O Hf Hf O O Hf O Hf O O O Hf Hf O O O Hf Hf O O Hf O Hf Hf O Hf O Hf O O O O O O O O O O O O Sc Sc Ba Sc Ba O O O Sc O O O O O Ba O O Ba", "tags": "000111010100000011001001000110110001111011011111100000000101101100010110222122122112112112122112112122221111222212121212121111222122111111112222111111111111111111", "positions_angstrom": [[7.484, 8.54, 6.242], [7.099, 0.85, 6.231], [1.597, 6.34, 5.9], [3.589, 10.066, 12.833], [5.463, 4.191, 12.211], [7.962, 8.397, 10.839], [4.735, 9.194, 8.909], [1.432, 7.972, 11.171], [6.748, 2.186, 5.364], [8.781, 0.379, 11.368], [2.865, 2.581, 6.367], [6.34, 3.605, 7.475], [8.898, 7.745, 6.289], [1.711, 3.65, 5.93], [1.023, 4.974, 6.542], [5.766, 0.5, 7.131], [2.937, 4.72, 12.712], [7.919, 4.654, 11.994], [5.43, 6.338, 6.006], [4.28, 2.982, 5.727], [7.07, 2.429, 10.918], [6.027, 9.98, 8.381], [9.657, 0.68, 8.061], [9.065, 2.857, 13.816], [5.428, 6.012, 7.621], [2.886, 7.628, 7.857], [1.308, 4.886, 8.144], [3.952, 3.658, 11.998], [9.916, 4.654, 9.706], [9.919, 5.189, 6.35], [6.631, 0.21, 9.699], [9.766, 5.414, 13.453], [6.574, 5.019, 8.258], [10.076, 2.051, 8.855], [5.82, 3.424, 5.934], [1.515, 3.038, 10.1], [7.127, 0.818, 11.155], [3.671, 2.226, 12.695], [2.903, 5.048, 14.305], [6.456, 7.503, 5.576], [3.15, 1.053, 10.435], [9.963, 3.034, 11.599], [7.07, 8.876, 7.79], [1.967, 7.872, 12.64], [6.706, 3.975, 11.2], [6.458, 4.822, 9.84], [9.222, 4.059, 12.741], [2.928, 0.859, 12.117], [9.149, 9.384, 10.563], [3.097, 2.569, 7.967], [2.08, 8.963, 5.771], [1.762, 10.338, 6.601], [2.645, 7.499, 6.252], [8.332, 1.097, 7.251], [2.472, 10.2, 8.045], [7.482, 9.965, 5.431], [10.321, 6.966, 8.3], [1.189, 6.499, 10.471], [4.007, 6.961, 5.563], [0.484, 5.796, 9.222], [1.349, 0.949, 12.475], [2.395, 1.121, 5.846], [9.424, 9.948, 9.056], [3.911, 3.534, 10.364], [0.201, 0.15, 6.931], [9.241, 6.435, 7.179], [7.943, 5.784, 7.871], [10.432, 3.14, 10.018], [3.154, 8.936, 8.779], [2.626, 8.656, 10.259], [2.933, 2.468, 9.604], [5.884, 4.93, 5.278], [5.646, 4.134, 21.705], [5.648, 7.634, 21.699], [8.173, 0.64, 21.9], [8.992, 6.656, 14.859], [8.17, 7.638, 21.896], [4.389, 0.634, 23.283], [7.687, 0.417, 19.155], [9.639, 4.136, 23.294], [2.919, 7.631, 21.89], [7.109, 6.027, 19.953], [1.62, 5.788, 20.186], [0.398, 0.647, 21.701], [9.693, 5.52, 16.472], [4.683, 5.718, 19.672], [4.39, 4.132, 23.288], [9.634, 9.498, 16.253], [10.398, 7.997, 19.484], [5.679, 2.386, 23.662], [1.459, 9.297, 20.023], [0.395, 4.134, 21.712], [9.639, 7.637, 23.283], [0.685, 0.724, 19.448], [0.386, 4.117, 19.559], [3.24, 2.38, 23.717], [9.677, 5.821, 19.296], [7.281, 5.871, 15.609], [0.431, 9.388, 23.646], [3.56, 5.99, 17.015], [1.807, 9.384, 22.178], [0.397, 7.633, 21.701], [2.923, 0.637, 21.892], [3.24, 9.382, 23.704], [0.603, 10.236, 17.562], [8.15, 6.089, 17.923], [6.054, 4.085, 19.533], [7.233, 4.258, 17.933], [8.489, 5.892, 23.716], [9.642, 0.638, 23.286], [5.65, 0.644, 21.703], [1.803, 2.384, 22.191], [8.203, 8.489, 15.118], [5.678, 9.385, 23.65], [6.996, 2.254, 20.046], [7.055, 5.886, 22.188], [3.0, 6.324, 18.877], [8.171, 4.137, 21.908], [9.073, 7.975, 17.924], [3.24, 5.887, 23.714], [5.752, 7.602, 19.544], [7.058, 9.388, 22.186], [1.621, 2.491, 20.128], [1.374, 7.468, 18.008], [5.296, 6.288, 15.825], [9.479, 9.945, 19.691], [4.388, 7.631, 23.278], [1.803, 5.881, 22.19], [8.492, 9.387, 23.714], [1.242, 6.076, 16.358], [0.429, 5.889, 23.662], [7.055, 2.388, 22.193], [6.888, 9.25, 20.055], [1.762, 4.302, 15.217], [6.268, 7.17, 17.616], [9.904, 0.37, 14.852], [4.526, 2.984, 18.972], [6.361, 0.216, 12.386], [1.482, 4.627, 17.933], [5.767, 0.385, 18.365], [8.491, 2.386, 23.722], [5.679, 5.885, 23.655], [0.431, 2.384, 23.665], [2.919, 4.133, 21.905], [2.508, 9.379, 17.794], [4.52, 1.116, 19.649], [6.012, 9.894, 15.796], [3.012, 8.58, 14.182], [5.657, 8.4, 11.732], [0.091, 8.886, 11.113], [3.901, 8.172, 18.961], [3.215, 9.503, 15.986], [10.015, 1.152, 13.024], [8.229, 0.246, 17.224], [2.812, 0.678, 18.668], [2.49, 6.572, 14.74], [0.161, 7.699, 15.537], [4.404, 4.711, 14.895], [9.064, 2.757, 16.363], [9.923, 2.351, 18.878], [4.983, 7.752, 14.569], [3.123, 2.8, 16.861]]}, "structure_after_r2SCAN": {"cell_angstrom": [10.5, 10.5, 29.0], "elements": "Si Si O O O O O Si O O Si O O O Si O O O Si O O Si Si O O O O Si O O O O Si O Si O Si O Si O O O O O Si O Si Si Si O O Si Si O O O O O O Si O O O O O Si O Si Si O Si O O O O Hf O Hf Hf Hf O O O O O O Hf Hf Hf O O O Hf Hf Hf O O O O O Hf O O O O Hf Hf O O Hf O Hf O O O Hf Hf O O O Hf Hf O O Hf O Hf Hf O Hf O Hf O O O O O O O O O O O O Sc Sc Ba Sc Ba O O O Sc O O O O O Ba O O Ba", "tags": "000111010100000011001001000110110001111011011111100000000101101100010110222122122112112112122112112122221111222212121212121111222122111111112222111111111111111111", "positions_angstrom": [[7.484, 8.54, 6.242], [7.099, 0.85, 6.231], [1.597, 6.34, 5.9], [3.71, 9.984, 12.703], [5.56, 4.108, 12.181], [7.973, 8.33, 10.749], [4.735, 9.194, 8.909], [1.42, 7.967, 11.136], [6.748, 2.186, 5.364], [8.798, 0.316, 11.32], [2.865, 2.581, 6.367], [6.34, 3.605, 7.475], [8.898, 7.745, 6.289], [1.711, 3.65, 5.93], [1.023, 4.974, 6.542], [5.766, 0.5, 7.131], [3.014, 4.675, 12.508], [8.011, 4.6, 11.941], [5.43, 6.338, 6.006], [4.28, 2.982, 5.727], [7.143, 2.378, 10.875], [6.027, 9.98, 8.381], [9.657, 0.68, 8.061], [9.121, 2.79, 13.704], [5.428, 6.012, 7.621], [2.886, 7.628, 7.857], [1.308, 4.886, 8.144], [4.059, 3.581, 11.92], [9.95, 4.639, 9.712], [9.919, 5.189, 6.35], [6.616, 0.17, 9.722], [9.968, 5.335, 13.26], [6.574, 5.019, 8.258], [10.076, 2.051, 8.855], [5.82, 3.424, 5.934], [1.586, 3.022, 10.078], [7.165, 0.776, 11.16], [3.782, 2.151, 12.63], [2.987, 4.957, 14.111], [6.456, 7.503, 5.576], [3.218, 1.001, 10.37], [10.037, 2.95, 11.527], [7.07, 8.876, 7.79], [1.878, 7.89, 12.619], [6.791, 3.923, 11.167], [6.505, 4.799, 9.833], [9.329, 3.989, 12.647], [3.028, 0.789, 12.044], [9.142, 9.341, 10.505], [3.097, 2.569, 7.967], [2.08, 8.963, 5.771], [1.762, 10.338, 6.601], [2.645, 7.499, 6.252], [8.332, 1.097, 7.251], [2.472, 10.2, 8.045], [7.482, 9.965, 5.431], [10.321, 6.966, 8.3], [1.221, 6.49, 10.447], [4.007, 6.961, 5.563], [0.489, 5.796, 9.219], [1.464, 0.886, 12.41], [2.395, 1.121, 5.846], [9.41, 9.927, 9.011], [4.03, 3.455, 10.292], [0.201, 0.15, 6.931], [9.241, 6.435, 7.179], [7.943, 5.784, 7.871], [10.507, 3.131, 9.976], [3.154, 8.936, 8.779], [2.63, 8.648, 10.253], [2.991, 2.428, 9.582], [5.884, 4.93, 5.278], [5.714, 3.981, 21.391], [5.716, 7.482, 21.385], [8.241, 0.488, 21.586], [9.066, 6.582, 14.594], [8.238, 7.486, 21.582], [4.457, 0.481, 22.969], [7.738, 0.263, 18.859], [9.707, 3.984, 22.98], [2.987, 7.478, 21.576], [7.183, 5.884, 19.646], [1.684, 5.62, 19.883], [0.466, 0.494, 21.387], [9.732, 5.403, 16.203], [4.755, 5.578, 19.407], [4.458, 3.979, 22.974], [9.701, 9.371, 16.014], [10.47, 7.849, 19.194], [5.747, 2.233, 23.348], [1.53, 9.146, 19.722], [0.463, 3.982, 21.398], [9.707, 7.484, 22.969], [0.75, 0.582, 19.157], [0.453, 3.969, 19.266], [3.308, 2.227, 23.403], [9.74, 5.67, 19.006], [7.345, 5.783, 15.281], [0.499, 9.236, 23.332], [3.662, 5.854, 16.76], [1.875, 9.232, 21.864], [0.465, 7.48, 21.387], [2.991, 0.484, 21.578], [3.308, 9.229, 23.39], [0.696, 10.071, 17.293], [8.213, 5.964, 17.651], [6.094, 3.949, 19.219], [7.248, 4.146, 17.604], [8.557, 5.739, 23.402], [9.71, 0.485, 22.972], [5.718, 0.492, 21.389], [1.871, 2.232, 21.877], [8.288, 8.421, 14.808], [5.746, 9.232, 23.336], [7.042, 2.119, 19.729], [7.123, 5.734, 21.874], [3.082, 6.17, 18.596], [8.238, 3.985, 21.594], [9.129, 7.838, 17.636], [3.308, 5.734, 23.4], [5.819, 7.46, 19.246], [7.126, 9.236, 21.872], [1.692, 2.356, 19.814], [1.45, 7.324, 17.739], [5.376, 6.195, 15.564], [9.546, 9.79, 19.389], [4.456, 7.479, 22.964], [1.871, 5.729, 21.876], [8.56, 9.235, 23.4], [1.274, 5.938, 16.11], [0.497, 5.736, 23.348], [7.123, 2.235, 21.879], [6.949, 9.1, 19.746], [1.829, 4.189, 14.958], [6.335, 7.033, 17.324], [9.992, 0.305, 14.677], [4.582, 2.852, 18.637], [6.442, 0.187, 12.424], [1.546, 4.475, 17.642], [5.841, 0.258, 18.048], [8.559, 2.234, 23.408], [5.747, 5.733, 23.341], [0.499, 2.231, 23.351], [2.987, 3.98, 21.591], [2.606, 9.232, 17.576], [4.614, 0.989, 19.35], [6.126, 9.927, 15.315], [3.097, 8.492, 14.051], [5.648, 8.334, 11.594], [0.085, 8.87, 11.038], [3.968, 8.024, 18.702], [3.329, 9.45, 15.774], [10.109, 1.094, 12.904], [8.289, 0.104, 16.94], [2.885, 0.532, 18.422], [2.598, 6.477, 14.552], [0.229, 7.589, 15.307], [4.487, 4.589, 14.666], [8.967, 2.63, 16.189], [9.986, 2.201, 18.583], [5.069, 7.669, 14.304], [3.097, 2.589, 16.582]]}, "run_times": ["melt and quench of 2 cells with the learned potential PET-MAD, 64 runs (162 atoms): 1,989 to 7,762 s each on 4 vCPUs (AMD EPYC, Intel Xeon).", "r²SCAN relaxation, 128 runs (162 atoms): 109 to 644 s each on 16 vCPUs (AMD EPYC, Intel Xeon).", "HSE06 single point, 4 runs (162 atoms): 524 to 730 s each on 16 vCPUs (AMD EPYC)."]}